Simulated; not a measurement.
{"step": "CH2CHC* → CHCHC* + H*", "face": "tetragonal MoSi₂(110)", "about": "Part of a network of reactions for the thermal atomic layer deposition of MoSi2 on itself. The slab was cut from the crystal at rev-vdW-DF2's lattice (a = 3.215, c = 7.867 Å), and is 6.8 Å thick, with its lowest 50% of atoms held and Mo and Si outermost. In rev-vdW-DF2 its surface energy is 8% above that of the lowest face that was tried, (112), at chemical potentials midway between those of the film's equilibria with its two neighbouring solids. In rev-vdW-DF2's tests of this slab with Cl, CO and an adatom, a finer k-mesh than the energies' moved an energy of adsorption by up to 0.005 eV (0.2%), a wider cell (where the site was the same) by 0.007 eV (0.3%), and more held layers by 0.04 eV (2.1%), where the percentages are of those energies' mean size. The film is taken to be this form of the crystal, though it may grow in another, or be amorphous.", "method": "Plane-wave PAW DFT in our DFT code. rev-vdW-DF2 made the structures and vibrations, from starts that learned potentials proposed, and r²SCAN+rVV10, optB88-vdW and RPBE are single points on those structures. optB88-vdW is close kin to rev-vdW-DF2, so their agreement shows little, and RPBE has no dispersion, so it binds large fragments too weakly. A star marks what is adsorbed. Each fragment is alone in its cell on a clean face, where a film that grows is crowded and rough. Energies are electronic, with no zero-point energy unless they say so. The slab is Mo28Si56, with its lowest 42 atoms held, in a cell of 1.25 nm² by 22.5 Å, with a dipole correction. Its k-mesh is 2×2 shifted for structures and 3×3 for energies, which are extrapolated from a Gaussian smearing of 0.2 eV. Each energy had a search for lower electronic states. rev-vdW-DF2's also tested for a magnet, and the other methods have spin only where it found one. Wavenumbers are with the slab held still, so by the reduced mass the stretch of a bond to one of its atoms is too low, by up to about half where that atom is much the lighter. Reactants and products are each at their lowest found, and apart, from runs that aren't among those timed here. Atoms count as bonded within 1.22 times the sum of their covalent radii plus 0.1 Å, and hollows of different stacking aren't told apart.", "search": "The learned potential PET-MAD began 18 scans and 40 guesses with the bonds half made, and refined the lowest, which it also tried at 24 other places. Another learned potential climbed from 32 copies of the lowest tops. DFT tried 2 of the lowest paths, and a lower one may exist. Moves between sites and conformers are taken to be faster than the step. One calculator jumped between all these structures, which is the likely cause of any warning on its trajectory's energy.", "known_errors": ["Against 15 barriers of small molecules on Ru, Rh, Ir and NiAl, derived from measurements (three are those of functionals that match molecular beams, one of them RPBE), the mean absolute error was 0.41 eV (46% of the mean size) in rev-vdW-DF2, 0.50 (55%) in r²SCAN+rVV10, 0.35 (39%) in optB88-vdW and 0.16 (18%) in RPBE. On average rev-vdW-DF2 put the 7 from the gas 0.56 eV (77%) too low, the 5 splittings on the surface 0.29 eV (31%) too low and the 3 recombinations 0.28 eV (22%) too high. In rev-vdW-DF2, 29 differences between them of over 0.2 eV (0.87 on average) were 58% off, and 86% had the right sign. So rev-vdW-DF2 missed our pass mark (0.2 eV and 25%, with differences under 50% off and 85% right in sign). RPBE met it. Trends between faces are barely tested. No measured case had a halogen, a precursor or a large ligand, or was on Mo or a silicide.", "A random 162 steps were searched again on PET-MAD alone, about three times as hard and from another seed. In rev-vdW-DF2 its top was over 0.1 eV lower (about 14% of a typical barrier) in 24, and that much higher in 11. Only 10 of the lower ones were converged saddles that lead to the products, and those were at most 0.5 eV lower.", "As a test of the program alone, VASP made r²SCAN+rVV10 single points on the same structures for 1099 steps of smaller fragments without spin. Its barriers differed from our DFT code's by a mean 0.004 eV (0.6% of their mean size), and by at most 0.03."], "outcome": "The top is a saddle that was converged on DFT's forces, with a negative curvature along its mode. DFT relaxations from its two sides gave the structures before and after it. Those could stop at 0.05 eV/Å, so either may be a shelf and no true minimum.", "top_above_the_reactants_eV": {"rev-vdW-DF2": 1.05, "r²SCAN+rVV10": 1.0, "optB88-vdW": 1.15, "RPBE": 1.21, "range": "0.21 eV, 19% of their mean size (0.15 eV without RPBE)"}, "reaction_energy_eV": {"rev-vdW-DF2": 0.08, "r²SCAN+rVV10": 0.05, "optB88-vdW": 0.09, "RPBE": 0.26, "range": "0.21 eV, 175% of their mean size (0.04 eV without RPBE)", "signs": "agree"}, "rates": {"about": "By transition-state theory, at kT/h over the highest in free energy of the top and the two sides, with no tunnelling, diffusion or count of equivalent paths. Where two fragments meet, a constant is per site, and is to be multiplied by both coverages. The adsorbate's atoms vibrate harmonically on a rigid slab, with imaginary modes and those under 50 cm⁻¹ raised to that, which understates the entropy of what is loosely bound.", "°C": [200, 300, 400], "forward": {"rev-vdW-DF2_zero_point_change_to_the_top_eV": -0.18, "rev-vdW-DF2_prefactor_over_the_top_at_300_°C_per_s": "4.1e+12", "log10_rate_constant_per_s": {"rev-vdW-DF2": [3.4, 5.0, 6.2], "r²SCAN+rVV10": [3.9, 5.5, 6.6], "optB88-vdW": [2.3, 4.1, 5.4], "RPBE": [1.6, 3.6, 5.0], "range": [2.3, 1.9, 1.6], "range_without_RPBE": [1.6, 1.4, 1.2]}}, "backward": {"rev-vdW-DF2_zero_point_change_to_the_top_eV": -0.03, "rev-vdW-DF2_prefactor_over_the_top_at_300_°C_per_s": "4.9e+12", "log10_rate_constant_per_s": {"rev-vdW-DF2": [2.7, 4.5, 5.7], "r²SCAN+rVV10": [2.9, 4.6, 5.8], "optB88-vdW": [1.7, 3.6, 5.0], "RPBE": [2.9, 4.6, 5.8], "range": [1.2, 1.0, 0.8], "range_without_RPBE": [1.2, 1.0, 0.8]}}}, "in_rev-vdW-DF2": {"apart": {"CH2CHC*": "C to 1 Mo and 2 Si; C to 1 Mo (×2)", "CHCHC*": "C to 2 Mo and 2 Si; C to 1 Mo; C to 1 Mo and 1 Si", "H*": "H to 1 Mo"}, "along_the_path": {"before": {"eV_against_the_top_on_the_structures_mesh": -1.06, "parting_C4–H6_Å": 1.09, "bonded": "C to 2 Mo and 2 Si; C to 1 Mo (×2)"}, "top": {"eV_against_the_top_on_the_structures_mesh": 0.0, "parting_C4–H6_Å": 1.48, "bonded": "C to 2 Mo and 2 Si; C to 1 Mo; C to 1 Mo and 1 Si; H to 1 Si"}, "after": {"eV_against_the_top_on_the_structures_mesh": -1.02, "parting_C4–H6_Å": 3.3, "bonded": "C to 2 Mo and 2 Si; C to 1 Mo; C to 1 Mo and 1 Si; H to 1 Mo"}}, "at_the_top": {"bonds_to_the_slab_Å": {"C1–Si(s)": [1.85, 1.86], "C1–Mo(s)": [2.31, 2.61], "C2–Mo(s)": [2.27], "C4–Si(s)": [2.04], "C4–Mo(s)": [2.33], "H6–Si(s)": [1.84]}, "own_bonds_Å": {"C1–C2": 1.46, "C2–H3": 1.09, "C2–C4": 1.43, "C4–H5": 1.1}, "bader_charge_e": -2.42, "bader_charges_e": {"C1": -1.63, "C2": -0.1, "H3": 0.06, "C4": -0.68, "H5": 0.06, "H6": -0.12}, "work_function_eV": {"clean": 4.45, "with_it": 4.27}, "d_band_centre_of_the_bonded_atoms_when_clean_eV": -0.11, "largest_move_of_a_slab_atom_Å": 0.4, "wavenumbers_cm-1": "1227i 233 278 395 410 476 571 719 765 821 909 1001 1116 1123 1204 1284 3020 3048", "structure_Å": "C1 0.00 0.00 0.89; C2 1.04 0.09 1.91; H3 0.95 0.72 2.80; C4 2.20 -0.72 1.70; H5 3.00 -0.71 2.45; H6 1.66 -2.06 1.40; Si(s) -0.72 1.49 0.04; Si(s) 0.09 -1.51 -0.18; Mo(s) 1.96 0.80 -0.05; Mo(s) -2.31 -0.73 -0.08; Si(s) 2.85 -1.72 0.04"}}, "run_times": ["a search for a fragment's poses with the learned potential PET-MAD (90 atoms): 618 s on 16 vCPUs (Intel Xeon).", "a search for a step's saddles with the learned potential PET-MAD (90 atoms): 518 s on 16 vCPUs (AMD EPYC).", "rev-vdW-DF2 search for a saddle and its ends in our DFT code, with the learned potential PET-MAD choosing the steps (90 atoms): 941 s on 16 vCPUs (Intel Xeon).", "rev-vdW-DF2 relaxation of a slab in our DFT code (84 atoms): 23 s on 16 vCPUs (AMD EPYC).", "rev-vdW-DF2 single point on a slab in our DFT code, with a search for lower electronic states, 3 runs (84 to 90 atoms): 35 to 324 s each on 16 vCPUs (AMD EPYC, Intel Xeon).", "r²SCAN+rVV10 single point on a slab in our DFT code, with a search for lower electronic states, 2 runs (84 to 90 atoms): 230 to 251 s each on 16 vCPUs (Intel Xeon).", "optB88-vdW single point on a slab in our DFT code, with a search for lower electronic states, 2 runs (84 to 90 atoms): 45 to 63 s each on 16 vCPUs (AMD EPYC, Intel Xeon).", "RPBE single point on a slab in our DFT code, with a search for lower electronic states, 2 runs (84 to 90 atoms): 44 to 101 s each on 16 vCPUs (Intel Xeon).", "searches for saddles and their ends with a learned potential, and not DFT (90 atoms): 17 s on one shared H100.", "rev-vdW-DF2 force constants of an adsorbate by finite differences in our DFT code (90 atoms): 581 s on 16 vCPUs (AMD EPYC)."]}